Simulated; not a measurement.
{"material": "amorphous C₉₃H₇ at 2.375 g/cm³", "family": "covalent amorphous films", "design": {"base": "C", "second": "H", "second_percent": 7, "third": null, "third_percent": 0, "fourth": null, "fourth_percent": 0, "packing": 71}, "nominal_atomic_percent": {"C": 93.0, "H": 7.0}, "method": "One cell of this glass, which learned potentials quenched from the melt and DFT then relaxed. One cell's values scatter about the glass's. Springs hindered gas molecules from forming while it was hot, and where there is Si they also hinder any O from bonding to C or H. The density is an input. So fast a quench leaves far more dangling bonds than a real film has, and the composition may really crystallise or unmix. VASP then calculated the cells in r²SCAN+rVV10 at one k-point, without spin. A cell counts as relaxed if no force is over 0.15 eV/Å. A learned potential proposes how the ions follow a strain or a field, and directions in which it slides are pinned. That can leave one cell's modulus a fifth too high. The moduli are Voigt's averages, an upper bound. Neighbours are counted within 0.4 Å of the sum of their covalent radii but not across four-membered rings, and their means are over the atoms other than hydrogen. The mean bond length averages each kind of bond's median, and leaves out bonds to hydrogen. The formation energy is from the elements' crystals and molecules, whose runs had their own cutoff and k-meshes, with no correction. The electrons' responses are plain r²SCAN's. The spectrum is of independent electrons on a finer mesh, with the empty bands raised by HSE06's shift. The index is at 633 nm, from ε∞ in a finite field, with that spectrum's dispersion. A defect's absorption can pull a cell's index below √ε∞.", "check_against_measurements": {"summary": "Against measurements on deposited films, at their measured densities, this method's mean error, and its root-mean-square error in a change, were: Young's modulus 15% high and 31% (9 cases, and 4 with no value); index 31% high and 76% (10 cases, and 7 with no value); dielectric constant κ 4% low and 23% (13 cases, and 1 with no value). Over amorphous materials of all sorts, they were 1% high and 2% for 50 bond lengths, and 1% high and 13% for 53 coordination numbers. The index did no better than predicting no change. No formation energy or thermal conductivity was compared.", "properties": {"Young's modulus": {"bar": "missed, with an error in a change of 31%, against a bar of 22% and 143% for predicting no change", "least_change_taken_as_resolved": "37%"}, "dielectric constant κ": {"bar": "missed, with an error in a change of 23%, against a bar of 15% and 40% for predicting no change", "least_change_taken_as_resolved": "27%"}, "mean bond length": {"bar": "missed, with an error in a change of 2.7% among films, against a bar of 2% and 22% for predicting no change", "least_change_taken_as_resolved": "4%"}, "mean coordination number": {"bar": "missed, with an error in a change of 13% (15% among films), against a bar of 10% and 69% for predicting no change", "least_change_taken_as_resolved": "17%"}}, "failed": {"refractive index": "an error in a change of 76%, against a bar of 3.5% and 18% for predicting no change"}}, "atoms_in_the_cell": {"C": 96, "H": 6}, "density_g_per_cm3": 2.375, "youngs_modulus_gpa": 288.83, "mean_coordination": 3.146, "mean_bond_length_angstrom": 1.431, "formation_energy_ev_per_atom": 0.517, "pressure_gpa": 7.966, "bulk_modulus_gpa": 189.149, "shear_modulus_gpa": 115.95, "hse06_gap_between_levels_at_gamma_ev": 0.432, "failures": ["It gave no response to a field. Its gap in r²SCAN is under 0.25 eV, which is too narrow for a finite field."], "structure_from_the_learned_potential": {"cubic_cell_side_angstrom": 9.323, "positions_angstrom": {"C": [[0.186, 4.928, 7.816], [6.484, 3.949, 8.146], [6.448, 8.788, 0.264], [7.728, 8.747, 5.538], [1.142, 8.059, 3.723], [4.363, 1.285, 5.433], [3.002, 1.126, 0.714], [6.339, 4.227, 5.739], [1.685, 8.049, 7.361], [3.331, 1.76, 4.596], [2.361, 9.111, 0.226], [6.796, 4.662, 3.321], [8.937, 3.537, 2.505], [3.273, 6.854, 8.793], [5.282, 7.197, 3.965], [6.214, 4.099, 0.176], [4.125, 8.118, 1.511], [1.523, 9.033, 8.332], [6.592, 7.778, 3.418], [4.805, 6.402, 6.099], [9.297, 8.658, 1.33], [3.341, 4.452, 8.2], [1.956, 2.469, 6.416], [7.352, 0.613, 0.33], [9.01, 2.173, 4.918], [0.821, 3.265, 3.164], [3.346, 7.959, 0.299], [5.915, 9.261, 7.198], [6.242, 2.821, 0.77], [3.589, 7.106, 6.246], [8.909, 8.843, 6.267], [2.836, 7.232, 7.43], [9.119, 0.646, 7.062], [5.253, 2.673, 1.75], [8.888, 1.926, 6.404], [5.575, 0.714, 4.951], [3.32, 2.419, 0.346], [5.739, 0.787, 3.484], [0.804, 7.927, 6.145], [3.213, 3.075, 8.426], [6.566, 7.542, 1.024], [0.281, 1.522, 0.168], [8.654, 6.643, 4.564], [4.134, 1.487, 6.801], [7.092, 3.096, 5.645], [6.422, 0.034, 5.868], [7.779, 3.613, 3.341], [7.565, 2.423, 6.751], [8.642, 0.468, 0.696], [6.18, 8.301, 8.215], [2.353, 5.111, 1.984], [3.127, 3.094, 2.608], [0.207, 6.226, 1.826], [0.033, 3.001, 0.022], [3.452, 4.87, 1.157], [1.341, 8.623, 1.371], [4.947, 0.791, 7.669], [6.741, 5.564, 2.19], [7.031, 2.641, 8.002], [0.7, 2.734, 6.985], [0.119, 6.516, 5.807], [8.715, 7.42, 2.171], [3.078, 2.313, 7.223], [7.878, 2.861, 4.509], [9.077, 7.717, 3.591], [3.726, 2.11, 3.328], [9.199, 5.779, 8.875], [1.519, 6.289, 2.108], [5.014, 1.847, 2.817], [6.152, 4.987, 4.568], [1.929, 7.764, 2.472], [1.726, 8.059, 4.941], [3.493, 5.461, 9.163], [9.135, 5.256, 0.818], [6.306, 5.295, 0.887], [9.078, 3.895, 1.085], [2.075, 2.136, 5.063], [3.916, 3.41, 1.444], [3.094, 7.672, 5.039], [5.361, 6.112, 4.806], [6.18, 4.764, 7.045], [6.102, 9.028, 2.78], [7.195, 7.033, 2.235], [5.494, 8.584, 1.479], [3.391, 7.985, 2.648], [0.585, 0.722, 8.212], [3.953, 7.749, 3.926], [0.393, 3.554, 8.115], [0.892, 2.409, 4.287], [5.63, 6.037, 7.156], [5.994, 6.917, 8.221], [0.172, 5.476, 6.558], [6.905, 1.936, 9.238], [6.253, 6.485, 0.181], [7.771, 7.879, 4.4], [2.022, 3.871, 2.688]], "H": [[1.153, 1.5, 0.811], [4.701, 0.776, 8.709], [9.154, 6.847, 8.728], [8.335, 5.72, 4.134], [3.208, 0.938, 1.75], [3.235, 4.753, 7.166]]}}, "structure_relaxed_by_dft": {"cubic_cell_side_angstrom": 9.323, "positions_angstrom": {"C": [[0.2, 4.998, 7.851], [6.467, 3.929, 8.112], [6.493, 8.784, 0.263], [7.74, 8.73, 5.574], [1.13, 8.066, 3.777], [4.333, 1.283, 5.463], [3.013, 1.142, 0.69], [6.319, 4.215, 5.702], [1.666, 7.981, 7.419], [3.314, 1.758, 4.609], [2.36, 9.103, 0.251], [6.785, 4.646, 3.295], [8.936, 3.544, 2.465], [3.294, 6.846, 8.834], [5.278, 7.216, 3.982], [6.206, 4.075, 0.147], [4.125, 8.155, 1.542], [1.486, 8.964, 8.375], [6.601, 7.769, 3.441], [4.833, 6.416, 6.091], [9.318, 8.683, 1.356], [3.331, 4.464, 8.192], [1.914, 2.511, 6.396], [7.373, 0.617, 0.337], [8.982, 2.12, 4.865], [0.817, 3.237, 3.123], [3.349, 7.962, 0.333], [5.89, 9.255, 7.201], [6.224, 2.794, 0.747], [3.63, 7.154, 6.278], [8.93, 8.847, 6.276], [2.887, 7.243, 7.46], [9.202, 0.689, 7.036], [5.258, 2.668, 1.765], [8.885, 1.961, 6.368], [5.563, 0.718, 4.976], [3.322, 2.437, 0.335], [5.738, 0.79, 3.514], [0.781, 7.834, 6.194], [3.174, 3.102, 8.42], [6.552, 7.554, 1.038], [0.305, 1.544, 0.144], [8.689, 6.574, 4.577], [4.066, 1.451, 6.829], [7.071, 3.083, 5.595], [6.422, 0.048, 5.893], [7.762, 3.596, 3.287], [7.551, 2.416, 6.713], [8.663, 0.494, 0.72], [6.193, 8.294, 8.217], [2.367, 5.119, 2.02], [3.128, 3.08, 2.613], [0.224, 6.249, 1.828], [0.057, 3.027, 9.319], [3.468, 4.876, 1.179], [1.37, 8.654, 1.417], [4.881, 0.743, 7.68], [6.76, 5.561, 2.174], [7.017, 2.616, 7.965], [0.613, 3.0, 6.82], [0.138, 6.415, 5.798], [8.724, 7.435, 2.183], [2.991, 2.304, 7.238], [7.848, 2.828, 4.459], [9.068, 7.705, 3.621], [3.722, 2.108, 3.343], [9.192, 5.875, 8.857], [1.532, 6.297, 2.134], [5.016, 1.842, 2.837], [6.151, 4.978, 4.538], [1.935, 7.782, 2.521], [1.712, 8.021, 4.994], [3.512, 5.461, 9.182], [9.158, 5.31, 0.8], [6.327, 5.282, 0.867], [9.108, 3.948, 1.054], [2.048, 2.13, 5.053], [3.92, 3.39, 1.443], [3.104, 7.707, 5.079], [5.352, 6.11, 4.794], [6.196, 4.755, 7.011], [6.111, 9.029, 2.805], [7.209, 7.038, 2.24], [5.503, 8.587, 1.506], [3.392, 8.037, 2.691], [0.577, 0.692, 8.218], [3.958, 7.809, 3.973], [0.355, 3.633, 8.112], [0.87, 2.373, 4.248], [5.673, 6.04, 7.135], [6.031, 6.912, 8.202], [0.246, 5.242, 6.459], [6.898, 1.916, 9.208], [6.267, 6.473, 0.174], [7.781, 7.836, 4.437], [2.026, 3.88, 2.707]], "H": [[1.168, 1.524, 0.809], [4.647, 0.679, 8.725], [9.079, 6.942, 8.705], [8.379, 5.658, 4.112], [3.27, 0.948, 1.718], [3.223, 4.782, 7.16]]}}, "run_times": ["melt and quenches on learned NEPs in LAMMPS, and an anneal on PET-MAD-S 1.6, 6 runs (102 to 108 atoms): 3,176 to 4,739 s each on 4 vCPUs (AMD EPYC, Intel Xeon).", "r²SCAN+rVV10 relaxation in VASP, 3 runs (102 to 107 atoms): 244 to 1,289 s each on 16 vCPUs (AMD EPYC, Intel Xeon).", "a step, with no result, 3 runs: 25 to 1,725 s each on 16 vCPUs (AMD EPYC, Intel Xeon).", "r²SCAN+rVV10 elastic constants in VASP, 3 runs (102 to 107 atoms): 353 to 582 s each on 16 vCPUs (AMD EPYC, Intel Xeon).", "HSE06 levels in VASP, 3 runs (102 to 107 atoms): 62 to 289 s each on 16 vCPUs (Intel Xeon).", "r²SCAN optical spectrum in VASP, 3 runs (102 to 107 atoms): 175 to 228 s each on 16 vCPUs (Intel Xeon)."]}